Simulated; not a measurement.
{"formula": "La2YMnS5", "space_group": "Cmc2_1", "property": "relaxed structure and formation energy", "method": {"name": "r²SCAN", "program": "dft", "known_error": "On magnetic metals in our tests, it missed measured formation enthalpies by 0.08 eV per atom and volumes by 2% on average. Its competing phases and elements may have used any of our builds. Put on one zero, their energies agreed within 0.13 meV per atom in nine of ten, but about one magnetic run in fifty ended in another state."}, "notes": ["A learned potential took the relaxation's first steps, and DFT finished it. No distortion of lower symmetry was looked for, except any that an order of spins or orbitals brings, so the crystal may be unstable against one.", "The hull is built from a list of measured and predicted phases of these elements, in the same method. Most of those were relaxed by a learned potential and then loosely by DFT, which in a few left the potential's cell as it was.", "In our tests the cohesive energies of 22 transition metals missed by 0.4 eV per atom on average, and a compound carries its elements' errors in proportion.", "The states at the Fermi level are averaged over about 0.1 eV.", "A label such as La1 counts that element's sites, in the structure's order.", "Our list of phases has no other structure of this formula, so none was compared.", "Without a U, r²SCAN can turn an insulating sulfide or selenide with moments into a metal, as r²SCAN did GaV₄S₈ in our tests, though most such metals had no gap in HSE06 either.", "r²SCAN can give a metal moments that are too large, or that the real one lacks, and can choose the wrong order."], "caution": "Some of these results are doubtful; see the notes after them.", "values": {"formation_energy_eV_per_atom": -2.16, "energy_above_hull_meV_per_atom": 47, "cohesive_energy_eV_per_atom": 5.49, "band_gap_eV": 0.0, "states_at_fermi_level_per_eV_per_atom": 0.28, "unenhanced_sommerfeld_coefficient_mJ_per_K2_per_mol_of_atoms": 0.65, "density_g_per_cm3": 4.74, "volume_Å3_per_atom": 22.66, "magnetic_order": "antiferromagnetic", "kind_of_order_is_decided_in_this_method": true, "net_moment_μB_per_formula_unit": 0.0, "dimensions_of_bonding": 3, "is_polar": true, "nearest_neighbours_Å": {"Mn–S": 2.33, "Y–S": 2.7, "La–S": 2.95}, "neighbours": {"La1": "8 S at 3.00 to 3.14 Å", "La2": "8 S (7 at 2.95 to 3.18 and 1 at 3.57 Å) [1 more S at 4.10 Å]", "Y": "6 S (2 at 2.70, 2 at 2.74 and 2 at 2.76 Å) [YS₆ octahedron, angles 88 to 94°]", "Mn": "5 S (4 at 2.33 to 2.57 and 1 at 3.19 Å) [distorted MnS₅ trigonal bipyramid]", "S1": "2 Mn at 2.35 Å (115° apart), 1 Y at 2.70 Å and 2 La at 3.08 and 3.57 Å", "S2": "2 Y at 2.74 Å and 3 La (2 at 2.97 and 1 at 3.00 Å)", "S3": "1 Mn at 2.57 Å, 2 Y at 2.76 Å and 3 La (2 at 3.14 and 1 at 3.18 Å)", "S4": "1 Y at 2.70 Å, 4 La at 3.02 Å and 1 Mn at 3.19 Å", "S5": "1 Mn at 2.33 Å and 4 La (2 at 2.95 and 2 at 3.01 Å)"}, "shortest_distances_of_other_pairs_Å": {"Y–Mn": 3.41, "La–Y": 3.82, "La–Mn": 3.92, "La–La": 3.97, "Y–Y": 3.97, "Mn–Mn": 3.97}, "lowest_mixture_of_other_formulas": [{"formula": "La10Y9S27", "space_group": "C2/m", "share_of_atoms": 0.568, "formation_energy_eV_per_atom": -2.5, "structure_is_by_analogy": true}, {"formula": "La2S3", "space_group": "Pnma", "share_of_atoms": 0.247, "formation_energy_eV_per_atom": -2.517, "structure_is_from": "the Materials Project"}, {"formula": "MnS", "space_group": "F-43m", "share_of_atoms": 0.148, "formation_energy_eV_per_atom": -1.12, "structure_is_from": "the Materials Project"}, {"formula": "Mn", "share_of_atoms": 0.037}], "energy_above_that_mixture_meV_per_atom": 47}, "structure": {"cell": {"a": 3.97, "b": 16.902, "c": 12.159}, "sites": [["La", "4a", 0, 0.1118, 0], ["La", "4a", 0, 0.1322, 0.3698], ["Y", "4a", 0, 0.2, 0.6698], ["Mn", "4a", 0, 0.4561, 0.2386], ["S", "4a", 0, 0.0423, 0.6354], ["S", "4a", 0, 0.2892, 0.0147], ["S", "4a", 0, 0.3175, 0.3256], ["S", "4a", 0, 0.3594, 0.6824], ["S", "4a", 0, 0.4923, 0.916]], "relaxed_in": "r²SCAN", "before_relaxation": {"source": "a calculated one from the Alexandria database", "space_group": "Cmc2_1", "cell": {"a": 3.988, "b": 16.687, "c": 12.142}, "sites": [["La", "4a", 0, 0.1186, 0], ["La", "4a", 0, 0.1241, 0.352], ["Y", "4a", 0, 0.1865, 0.6683], ["Mn", "4a", 0, 0.4492, 0.2621], ["S", "4a", 0, 0.0207, 0.669], ["S", "4a", 0, 0.3006, 0.0113], ["S", "4a", 0, 0.3123, 0.3284], ["S", "4a", 0, 0.3487, 0.6764], ["S", "4a", 0, 0.4939, 0.9346]]}}, "notes_on_the_results": {"notes": ["The crystal's relaxation moved far from the starting structure.", "Through its 8 S, La1 shares faces with 3 La, edges with 3 La, 3 Y and 4 Mn, and corners with 4 La and 3 Y. Through its 8 S, La2 shares faces with 3 La and 1 Y, edges with 3 La, 2 Y and 2 Mn, and corners with 4 La, 2 Y and 3 Mn. Through its 6 S, Y shares a face with 1 La, edges with 5 La, 2 Y and 2 Mn, and corners with 5 La and 1 Mn. Through its 5 S, Mn shares edges with 6 La and 2 Y, and corners with 3 La, 1 Y and 2 Mn (Mn–S–Mn 115°).", "The formation energy is relative to double hcp La, hcp Y (ferromagnetic in r²SCAN, unlike the real metal; the moments lower that metal by about 40 meV per Y atom), antiferromagnetic δ-Mn (lower in r²SCAN than its usual form) and orthorhombic S₈.", "The MnS in the mixture lies 45 meV per atom below its usual form, which is in space group Fm-3m (COD 9008675).", "It has no gap, as the valence and conduction bands overlap, by at least 0.52 eV."]}, "run_times": {"relaxation_and_ground_state": ["The learned potential PET-OMat, first guess at the structure, which DFT may not use (18 atoms): 8 s on 4 vCPUs (AMD EPYC).", "r²SCAN single point (18 atoms, 24 k-points, spin-polarised): 36 s on 4 vCPUs (Intel Xeon).", "r²SCAN single point, 15 runs (spin-polarised): from 13 s (18 atoms, 120 k-points, light settings) to 2.7 min (36 atoms, 140 k-points) on 16 vCPUs, summing to 13 min.", "r²SCAN relaxation, 2 runs (spin-polarised): 70 s (18 atoms, 120 k-points, 9 steps) and 1.7 min (36 atoms, 60 k-points, 7 steps) on 16 vCPUs (AMD EPYC).", "r²SCAN single point with band energies, 3 runs (36 atoms, 140 k-points, spin-polarised): from 3.7 min (bands at 45 k-points) to 6.6 min (bands at 211 k-points) on 16 vCPUs (AMD EPYC), summing to 14 min.", "Together these used 8.0 vCPU-hours."]}}